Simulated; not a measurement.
{"formula": "Li2ZrF6", "space_group": "C2/c", "property": "Seebeck coefficient against doping and temperature", "of": {"carriers": "electrons"}, "method": {"name": "Boltzmann equation at a constant relaxation time, on HSE06's bands with spin–orbit coupling, as our own script fitted them to its levels and r²SCAN's", "program": "The DFT code and BoltzTraP2 26.3.1", "known_error": "In our only tests with gaps over 1 eV in r²SCAN, on three oxides and TiCoSb, whose gaps reach 2.2 eV, it fell short of all 14 measured coefficients, typically by a third."}, "notes": ["BoltzTraP2 interpolated the bands from 76 k-points that symmetry leaves distinct, and misses further points near the edges by about 2 meV.", "Each mass is that of one parabolic band with as many electrons and the same conductivity or Seebeck coefficient.", "The values without an axis are for grains of all orientations side by side. In so low a symmetry the axes are the conductivity's principal ones, which are found anew at each doping and temperature.", "While one sign of carrier conducts, the coefficient depends on how the relaxation time changes with energy, and not on its length. The second set of values has scattering in proportion to the density of states, which in doped crystals missed measurements by more, nearly always falling short, and sometimes had the wrong sign.", "Doping only moves the Fermi level in the static crystal's bands, which is crude at 10²¹ per cm³. Phonon drag and polarons are left out, and whether the crystal can be so doped or so heated isn't calculated.", "The remaining notes are on the crystal's structure and ground state.", "The gap of a halide in r²SCAN is typically 25 to 35% too narrow, by our tests."], "caution": "Some of these results are doubtful; see the notes after them.", "values": {"net_doping_per_cm3": [1e+18, 1e+19, 1e+20, 1e+21], "seebeck_coefficient_microvolt_per_K": {"300 K": [-781, -582, -384, -185], "600 K": [-814, -615, -416, -214], "900 K": [-829, -631, -432, -230]}, "seebeck_coefficient_with_scattering_by_density_of_states_microvolt_per_K": {"300 K": [-756, -558, -360, -167], "600 K": [-810, -612, -413, -214], "900 K": [-831, -632, -434, -234]}, "seebeck_coefficient_by_axis_microvolt_per_K": {"best conducting": {"300 K": [-765, -566, -368, -170], "600 K": [-801, -603, -404, -203], "900 K": [-817, -618, -420, -218]}, "second": {"300 K": [-798, -599, -401, -200], "600 K": [-820, -622, -423, -220], "900 K": [-829, -630, -432, -229]}, "third": {"300 K": [-800, -601, -402, -200], "600 K": [-830, -631, -432, -231], "900 K": [-850, -652, -453, -253]}}, "conductivity_over_relaxation_time_1e18_per_ohm_m_s": {"300 K": [0.0026, 0.026, 0.26, 2.5], "600 K": [0.0018, 0.018, 0.18, 1.7], "900 K": [0.0014, 0.014, 0.14, 1.3]}, "conductivity_over_relaxation_time_by_axis_1e18_per_ohm_m_s": {"best conducting": {"300 K": [0.0041, 0.041, 0.41, 3.7], "600 K": [0.0026, 0.026, 0.26, 2.4], "900 K": [0.0018, 0.018, 0.18, 1.7]}, "second": {"300 K": [0.002, 0.02, 0.2, 2.0], "600 K": [0.0016, 0.016, 0.16, 1.5], "900 K": [0.0012, 0.012, 0.12, 1.1]}, "third": {"300 K": [0.0016, 0.016, 0.16, 1.6], "600 K": [0.0013, 0.013, 0.13, 1.3], "900 K": [0.0011, 0.011, 0.11, 1.0]}}, "fermi_level_above_the_conduction_band_bottom_eV": {"300 K": [-0.18, -0.12, -0.06, 0.0], "600 K": [-0.41, -0.29, -0.17, -0.05], "900 K": [-0.65, -0.47, -0.29, -0.11]}, "conductivity_mass_in_electron_masses": {"300 K": [11, 11, 11, 11], "600 K": [15, 15, 15, 16], "900 K": [21, 21, 21, 22]}, "seebeck_mass_in_electron_masses": {"300 K": [9.3, 9.2, 9.2, 8.4], "600 K": [6.0, 6.0, 5.9, 5.4], "900 K": [4.5, 4.5, 4.5, 4.1]}, "highest_power_factor_over_relaxation_time_1e10_W_per_m_K2_s": {"300 K": 8.4, "600 K": 7.9, "900 K": 6.8}, "doping_at_that_power_factor_per_cm3": {"300 K": 1e+21, "600 K": 1e+21, "900 K": 1e+21}, "seebeck_coefficient_at_that_power_factor_microvolt_per_K": {"300 K": -185, "600 K": -214, "900 K": -230}, "gap_of_these_bands_eV": 7.96}, "structure": {"cell": {"a": 10.033, "b": 7.813, "c": 5.101, "beta": 113.93}, "sites": [["Li", "8f", 0.2145, 0.0815, 0.4064], ["Zr", "4e", 0, 0.6823, 0.25], ["F", "8f", 0.1222, 0.4507, 0.1482], ["F", "8f", 0.1276, 0.124, 0.0024], ["F", "8f", 0.1267, 0.2413, 0.5503]], "relaxed_in": "r²SCAN", "starting_structure": "a calculated one from the Materials Project"}, "ground_state": {"method": "r²SCAN", "program": "dft", "energy_above_hull_meV_per_atom": 37, "magnetic_order": "none"}, "notes_on_the_results": {"notes": ["The electrons are so heavy that they may hop rather than move in bands, which the calculation assumes.", "The bands are r²SCAN's, corrected by a fit to HSE06's own levels at 42 k-points. Near the edges the fit misses a point that is left out of it by about 3 meV, on average.", "The bands have a gap of 7.96 eV, against a gap of 6.38 eV in r²SCAN with spin–orbit coupling.", "Within 0.3 eV of their bottom, the conduction bands have minima at Γ (one valley) and at the zone-boundary point k = (0, 0, 0.5) (one valley, 0.17 eV higher). Here k is in the reciprocal axes of the conventional cell. Valleys with a barrier of under 15 meV between them count as one.", "The highest power factor is sought among the dopings of 10¹⁷ to 10²¹ per cm³ that give the coefficient the carriers' own sign, and leave the Fermi level within 0.5 eV of the gap. At 300, 600 and 900 K it is still rising at one of those limits.", "The remaining notes are on the crystal's structure and ground state.", "The crystal lies 37 meV per atom above another structure of this formula, a measured one (COD 8100295) in space group P2_1/c."]}, "run_times": {"this_property": ["r²SCAN+SOC single point with band energies, 3 runs (18 atoms, 60 k-points): from 12 s (bands at 12 k-points) to 32 s (bands at 66 k-points) on 16 vCPUs (Intel Xeon), summing to 61 s.", "Gaussian-process model of a hybrid's correction to the bands, 3 runs: 2 s each on 4 vCPUs (AMD EPYC), summing to 6 s.", "HSE06+SOC single point with band energies, 2 runs (18 atoms, 30 k-points, light settings): 2.0 min (bands at 12 k-points) and 2.5 min (bands at 18 k-points) on 16 vCPUs (Intel Xeon).", "BoltzTraP2, band interpolation and Boltzmann transport (18 atoms, 19 bands, 76 irreducible k-points): 8 s on 4 vCPUs (AMD EPYC).", "BoltzTraP2, band interpolation and search for valleys (18 atoms, 19 bands, 76 irreducible k-points): 3 s on 4 vCPUs (AMD EPYC).", "Together these used 89 vCPU-minutes."]}}